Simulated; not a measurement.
{"formula": "BiSb3Te6", "space_group": "R-3m", "property": "point defect", "of": {"defect": "Te on Bi's site"}, "method": {"name": "HSE06 supercell at one k-point, with the atoms held where r²SCAN+rVV10 left them after a search in PBEsol, and corrected for its size", "program": "VASP 6.6.1, with our DFT code for the band gap and the permittivities, and pydefect 0.10.1 for the correction", "known_error": "This sort of defect wasn't checked systematically, but donors' levels deeper than 0.1 eV were 0.3 eV from measured ones on average, and anion vacancies' 0.5 eV."}, "notes": ["Charges from +1 to −1 were calculated, in a supercell of 60 atoms whose images lie 11.5 Å apart. There, at one mean-value k-point, away from Γ, VASP relaxed nine defect structures with PBEsol, and then, with r²SCAN+rVV10, the best at each charge that the defect held. A relaxation stops, often at its first step in the second functional, once it is predicted to gain under 4 meV more in the first or 8 meV in the second, and that gain is counted. One that runs out of steps may have up to 50 meV left. The size correction (after Kumagai and Oba) uses a static permittivity of 26 to 154 by axis, from our DFT code's perturbation theory with r²SCAN. That functional gives this crystal a direct gap of only 0.39 eV, so the permittivity is a rough one, from a coarse k-mesh that avoids the points of high symmetry.", "The remaining notes are on the crystal's structure and ground state.", "The ground state's band edges weren't searched for again with spin–orbit coupling, so its gap with that may be too wide. The ground state's two gaps alone don't show whether spin–orbit coupling has inverted the bands.", "Without spin–orbit coupling, the gap in r²SCAN+rVV10 of a compound of Pb, Bi or Po can be far wider than the real one, as it is in PbTe and Bi₂Te₃.", "With spin–orbit coupling a gap in r²SCAN+rVV10 is usually too narrow, unless the bands are inverted, so it needn't be nearer the real one than the gap without."], "caution": "Some of these results are doubtful; see the notes after them.", "structure": {"cell": {"a": 8.628, "c": 31.106}, "sites": [["Bi", "6c", 0, 0, 0.3984], ["Sb", "18h", 0.1659, 0.8341, 0.9363], ["Te", "3a", 0, 0, 0], ["Te", "6c", 0, 0, 0.2162], ["Te", "9e", 0.5, 0, 0], ["Te", "18h", 0.1621, 0.8379, 0.1192]], "relaxed_in": "r²SCAN+rVV10", "starting_structure": "an ordered model of a disordered alloy, made by putting other elements into a structure from the Materials Project or the Crystallography Open Database and relaxing it with the learned potential PET-OMat"}, "values": {"host_band_gap_eV": 0.52, "stable_charges": [1, 0], "transition_levels": [{"charges": "+1/0", "above_valence_band_eV": 0.41, "below_conduction_band_eV": 0.12}]}, "ground_state": {"method": "r²SCAN+rVV10", "program": "our DFT code", "energy_above_hull_meV_per_atom": 0, "magnetic_order": "none"}, "notes_on_the_results": {"notes": ["VASP then ran HSE06 on two of the defect's structures and on the perfect cell, with the atoms held. Those are the states that were stable in r²SCAN or might become so, and the hybrid hasn't tested any other charge. The valence-band top is the perfect cell's highest level, moved by r²SCAN's step from its k-point to the true top, and the gap of 0.5 eV is HSE06's by our DFT code. These values leave out spin–orbit coupling, which narrows the ground state's gap by 0.20 eV.", "As the Fermi level rises through the gap, the defect's charge goes from +1 to 0. (+1/0) lies 0.41 eV above the valence-band top and 0.12 eV below the conduction-band bottom. No negative state was found to be stable in the gap.", "Counting from the valence-band top, the study from r²SCAN+rVV10's energies, in the same gap, has (+1/0) at 0.41 eV.", "At a charge of +1, it has 6 Te at 3.01 to 3.17 Å, where Bi had 6 Te at 3.06 to 3.21 Å. At a charge of 0, with one unpaired electron and 60% of the atoms' spin on two Te, it has 6 Te at 2.94 to 3.37 Å, where Bi had 6 Te at 3.06 to 3.21 Å.", "Places off the site weren't searched at a charge of +1, and so small an ion may lie lower at one. Only the nearest neighbours are listed, so longer bonds may be left out."]}, "run_times": {"this_property": ["Our DFT code, r²SCAN single point (20 atoms, 16 k-points): 11 s on 4 vCPUs (AMD EPYC).", "Our DFT code, r²SCAN single point (20 atoms, 108 k-points): 8 s on 16 vCPUs (AMD EPYC).", "Our DFT code, r²SCAN single point with band energies, 3 runs (20 atoms, 49 k-points): from 10 s (bands at 14 k-points) to 16 s (bands at 39 k-points) on 16 vCPUs (AMD EPYC), summing to 37 s.", "Our DFT code, r²SCAN single point with band energies (20 atoms, 36 k-points, bands at 4 k-points): 14 s on 4 vCPUs (AMD EPYC).", "Our DFT code, HSE06 single point with band energies (20 atoms, 25 k-points, bands at 5 k-points): 3.6 min on 32 vCPUs (AMD EPYC).", "Our DFT code, r²SCAN DFPT permittivity and Born charges with their ground state (20 atoms, 16 k-points): 5.5 min on 16 vCPUs (AMD EPYC).", "Our DFT code, r²SCAN DFPT Γ-point phonons with their ground state (20 atoms, 16 k-points): 32 min on 16 vCPUs (AMD EPYC).", "pydefect, finite-size charge corrections, 9 runs: 2 to 3 s each on 4 vCPUs, summing to 20 s.", "Its runs, timed or not, include those on the perfect crystal, and the semilocal search for the defect's structures."]}}